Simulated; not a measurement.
{"property": "formation energy and charge levels of a defect in a 2D semiconductor or insulator", "host": "monolayer WS₂ (2H)", "formula": "WS2", "defect": "Au on a site of W", "symbol": "Au_W", "series": ["Atoms on a site of W, in monolayer WS₂, with what is put in changing", "Monolayers with Au on the site of a cation, with the host changing"], "method": "Plane-wave PAW DFT in our DFT code, on a free-standing monolayer that repeats only in its plane, with no symmetry and no vibrations. r²SCAN+rVV10 made 97 rough relaxations in a cell of 48 sites at one k-point, from different sites, remade bonds, random moves and net spins, and from the lowest neutral shapes among 120 relaxations in the learned potential PET-MAD and in another. r²SCAN+rVV10 relaxed the lowest few at each charge in the main cell of 108 sites at Γ, and HSE06, which has no dispersion here, relaxed the lowest few of those, and each charge's shape at the next. r²SCAN+rVV10 also tried HSE06's lowest. rev-vdW-DF2 relaxed only r²SCAN+rVV10's lowest, or failing that HSE06's. Each of these three functionals has its own lattice, which is held. Forces were brought under 0.025 eV/Å. The charges from −2 to +2 were tried. The screened hybrid is a single point on HSE06's structure. It is r²SCAN with a share of exact exchange that follows the sheet's calculated screening, from 7% at short range to 100% at long range. Spin–orbit coupling is only in the values that name it, which are single points with any moment along the normal. Each listed charge's lowest state in the main cell was tested by our DFT code's search for lower electronic states. A charged cell is corrected to a lone defect by our own form of the dielectric-slab correction (after Komsa and others, Phys. Rev. X 4, 031044), with r²SCAN+rVV10's static polarisabilities and the far atoms' potentials.", "lab_check_and_known_error": "This kind missed its lab check for levels, sites and ionisation energies, and passed it for the type of doping. The levels were measured by tunnelling in Mo and W dichalcogenides on substrates, while these sheets are free, and are themselves uncertain by 0.1 to 0.35 eV. With spin–orbit shifts added, HSE06's one-electron levels missed 21 measured depths by 0.30 eV on average (14% of the gap, against a mark of 10%), mostly by being shallower, and ordered 87% of clearly different pairs rightly. Its charge transition levels missed 12 by 0.29 eV (15%), the screened hybrid's by 0.27 (14%), and both ordered only 55% rightly. HSE06 had the measured type of doping in 24 of 26 cases, and the site, shape or spin in 10 of 14, some of them measured on thicker crystals, and two hosts' ionisation energies missed by 3% on average. Before doubtful measurements were set aside those were 25 of 29, 10 of 15 and, for three hosts, 6%. No formation energy was checked against a measurement. In r²SCAN+rVV10, and mostly in Mo and W dichalcogenides, a cell about twice as large moved formation energies and levels by 0.02 eV on average (under 1% of the mean energy or gap), though a shallow carrier's can move by 0.2. In that functional VASP repeated 49 formation energies to 0.02 eV on average (0.7% of their mean size), and 99 levels to under 0.01 eV (0.3% of the gap). In 59 cases from across this kind, a search with three times the starts found an HSE06 state that was over 0.1 eV lower (4% of a typical gap) at 10 of 195 charges, by up to 0.85 eV, though at none in a Mo or W dichalcogenide.", "definitions": "A defect counts as named while its guests stay near their sites and no other atom leaves its own by most of a bond. Other defects of the same atoms, such as swaps, weren't searched in full. Charge transition levels are thermodynamic, between the lowest shapes and spins found at each charge, and include the weakly screened energy of charging a sheet in vacuum. Of the band gaps, only the screened hybrid's and G₀W₀'s have that energy too, so a level just beyond another method's edge (a negative depth) can be inside a free sheet's gap. The screened hybrid's depths can be a few tenths of an eV too large, as its gap is mostly wider than G₀W₀'s and lacks spin–orbit coupling. A substrate or a dielectric would narrow the gap, and make donors and acceptors shallower. A carrier spreads over the cell if its mean weight on the outer half of the atoms is over 60% of that on all. A charge that is only such a carrier isn't counted, and a method that doesn't hold a charge has no value for its levels. A defect that is positive at mid-gap acts as a donor, and one that is negative as an acceptor, while a neutral one may still be a deep trap. There two charges are given where a level lies within 0.1 eV, and a neutral defect's spread carrier counts as given up. The screening length is 2π times the in-plane polarisability. One-electron levels are Kohn–Sham eigenvalues above that method's valence band, aligned by the far atoms with no charge correction. They're among the ten bands on either side of the last filled one, less those that spread over the cell. Without spin or spin–orbit coupling each holds two electrons. HSE06's solid reservoirs have r²SCAN+rVV10's cells, which are scaled to its own minimum unless they hold layers, chains or molecules. In a limit that is rich in one of the host's elements, the monolayer sets the other's, and no further compound is considered. A method in which the monolayer is unstable against its elements has no such limits. Heights count from the bent sheet, and nearest atoms are in Å from the defect's middle, with z along the normal. Moments are Hirshfeld's. A small v is a vacancy.", "notes": ["In r²SCAN+rVV10 the level to the charge +2 lies well inside the valence band, and isn't listed."], "host_values": {"lattice_constants_Å": {"HSE06": [3.159], "r²SCAN+rVV10": [3.17], "rev-vdW-DF2": [3.173]}, "bonds_in_HSE06_Å": {"W–S": [2.4]}, "band_gap_eV": {"HSE06": 2.36, "screened hybrid": 2.93, "r²SCAN+rVV10": 1.97, "rev-vdW-DF2": 1.86, "r²SCAN+rVV10 with spin–orbit coupling": 1.71, "G₀W₀ from r²SCAN, on HSE06's structure": 2.7}, "valence_band_from_the_vacuum_eV": {"HSE06": -6.11, "screened hybrid": -6.43, "r²SCAN+rVV10": -5.95, "rev-vdW-DF2": -5.93, "r²SCAN+rVV10 with spin–orbit coupling": -5.72}, "static_screening_length_in_r²SCAN+rVV10_Å": 37.7, "formation_energy_eV_per_formula_unit": {"HSE06": -2.74, "r²SCAN+rVV10": -2.55, "rev-vdW-DF2": -2.49}}, "formation_energy_when_neutral_eV": {"from fcc Au and bcc W": {"HSE06": 7.38, "r²SCAN+rVV10": 6.95, "rev-vdW-DF2": 6.68}, "on the two limits": "They are lower bounds, since a guest's own compounds with the host's elements may form first, which can raise them by several eV.", "W-rich, with Au from fcc Au": {"HSE06": 7.38, "r²SCAN+rVV10": 6.95, "rev-vdW-DF2": 6.68}, "S-rich, with Au from fcc Au": {"HSE06": 4.63, "r²SCAN+rVV10": 4.4, "rev-vdW-DF2": 4.19}}, "charge_with_the_Fermi_level_at_mid_gap": {"HSE06": "0", "screened hybrid": "0", "r²SCAN+rVV10": "0", "rev-vdW-DF2": "0"}, "charges_stable_within_the_gap": {"HSE06": [1, 0, -1], "screened hybrid": [1, 0, -1]}, "charge_transition_levels": [{"transition": "(+1/0)", "from_the_vacuum_eV": {"HSE06": -5.56, "screened hybrid": -5.57, "r²SCAN+rVV10": -5.56, "rev-vdW-DF2": -5.58, "r²SCAN+rVV10 with spin–orbit coupling": -5.56}, "above_the_valence_band_eV": {"HSE06": 0.56, "screened hybrid": 0.86, "r²SCAN+rVV10": 0.4, "rev-vdW-DF2": 0.35, "r²SCAN+rVV10 with spin–orbit coupling": 0.16}, "below_the_conduction_band_eV": {"HSE06": 1.81, "screened hybrid": 2.07, "r²SCAN+rVV10": 1.58, "rev-vdW-DF2": 1.52, "r²SCAN+rVV10 with spin–orbit coupling": 1.55}}, {"transition": "(0/-1)", "from_the_vacuum_eV": {"HSE06": -4.54, "screened hybrid": -4.56, "r²SCAN+rVV10": -4.58, "rev-vdW-DF2": -4.71, "r²SCAN+rVV10 with spin–orbit coupling": -4.59}, "above_the_valence_band_eV": {"HSE06": 1.58, "screened hybrid": 1.87, "r²SCAN+rVV10": 1.37, "rev-vdW-DF2": 1.22, "r²SCAN+rVV10 with spin–orbit coupling": 1.13}, "below_the_conduction_band_eV": {"HSE06": 0.79, "screened hybrid": 1.06, "r²SCAN+rVV10": 0.6, "rev-vdW-DF2": 0.64, "r²SCAN+rVV10 with spin–orbit coupling": 0.58}}, {"transition": "(-1/-2)", "from_the_vacuum_eV": {"HSE06": -3.38, "screened hybrid": -3.41, "r²SCAN+rVV10": -3.42, "rev-vdW-DF2": -3.47, "r²SCAN+rVV10 with spin–orbit coupling": -3.42}, "above_the_valence_band_eV": {"HSE06": 2.74, "screened hybrid": 3.02, "r²SCAN+rVV10": 2.53, "rev-vdW-DF2": 2.46, "r²SCAN+rVV10 with spin–orbit coupling": 2.3}, "below_the_conduction_band_eV": {"HSE06": -0.37, "screened hybrid": -0.09, "r²SCAN+rVV10": -0.55, "rev-vdW-DF2": -0.59, "r²SCAN+rVV10 with spin–orbit coupling": -0.59}}], "agreement_of_the_methods": "HSE06, r²SCAN+rVV10 and rev-vdW-DF2 agree on the sign of the formation energy from the elements, and span 0.70 eV, or 9% of the largest. HSE06, screened hybrid, r²SCAN+rVV10 and rev-vdW-DF2 agree on its charge at mid-gap. From the vacuum, the 4 functionals' (+1/0) levels span 0.02 eV, or 1% of HSE06's gap. From the vacuum, the 4 functionals' (0/-1) levels span 0.17 eV, or 7% of HSE06's gap. From the vacuum, the 4 functionals' (-1/-2) levels span 0.09 eV, or 4% of HSE06's gap.", "states": [{"charge": 1, "method": "HSE06", "net_spin_μB": 0, "structure": "One Au lies 0.62 Å along the normal from a site of W, with 3 S at 2.37 Å and 6 W at 3.28 Å. From it, that site's other neighbours are 3 S at 2.98 Å.", "Bader_charges_e": ["Au +0.19"], "one_electron_levels_in_the_gap_eV": {"HSE06": ["0.02 (×2): filled, 70% on S, 21% on W, 9% on Au", "1.29 (×2): empty, 50% on W, 39% on S, 11% on Au", "1.44: empty, 56% on W, 40% on S"], "r²SCAN+rVV10 with spin–orbit coupling": ["0.61 (×2): empty", "0.79 (×2): empty", "0.84 (×2): empty"]}, "charge_correction_eV": 0.76, "nearest_atoms": ["Au 0.00 0.00 0.67", "S 1.84 -1.07 1.71", "S -1.84 -1.06 1.70", "S 0.00 2.13 1.71", "S 0.00 1.99 -1.53", "S -1.73 -1.00 -1.54", "S 1.73 -1.00 -1.54", "W 1.66 -2.76 0.03", "W 3.21 -0.06 0.03", "W -1.56 2.81 0.03", "W 1.55 2.81 0.03", "W -3.22 -0.06 0.03", "W -1.66 -2.76 0.03"], "next_states_found": [{"higher_by_eV": {"HSE06": 0.14}, "net_spin_μB": 2, "structure": "One Au lies 0.31 Å along the normal and 0.37 Å sideways from a site of W, with 5 S at 2.42 (×2), 2.50 (×2) and 2.60 Å and 5 W at 2.91, 2.99, 3.16, 3.40 and 3.48 Å. From it, that site's other neighbours are 1 S at 3.13 Å."}, {"higher_by_eV": {"HSE06": 0.21}, "net_spin_μB": 0, "structure": "One Au lies 0.29 Å along the normal and 0.39 Å sideways from a site of W, with 5 S at 2.37, 2.48 (×2), 2.52 and 2.56 Å and 5 W at 2.89, 2.98, 3.15, 3.43 and 3.48 Å. From it, that site's other neighbours are 1 S at 3.14 Å. Its moments are opposed (a broken-symmetry state), so this isn't a true gap between multiplets."}]}, {"charge": 0, "method": "HSE06", "net_spin_μB": 1, "structure": "One Au lies 0.60 Å along the normal and 0.31 Å sideways from a site of W, with 4 S at 2.38 (×3) and 2.67 Å and 4 W at 3.01 (×2) and 3.27 (×2) Å. From it, that site's other neighbours are 2 S at 3.09 Å.", "largest_moments_μB": ["W 0.31", "W 0.31", "S 0.07", "Au 0.07"], "Bader_charges_e": ["Au +0.18"], "one_electron_levels_in_the_gap_eV": {"HSE06": ["0.14: up, filled, 73% on S, 20% on W, 6% on Au", "0.28: up, filled, 74% on S, 17% on Au, 10% on W", "0.57: up, filled, 56% on W, 38% on S, 5% on Au", "1.57: up, empty, 54% on W, 40% on S, 6% on Au", "1.69: up, empty, 47% on W, 42% on S, 11% on Au", "0.18: down, filled, 75% on S, 18% on W, 6% on Au", "0.35: down, filled, 73% on S, 16% on Au, 11% on W", "1.44: down, empty, 55% on W, 37% on S, 8% on Au", "1.76 (×2): down, empty, 52% on W, 40% on S, 8% on Au"], "r²SCAN+rVV10 with spin–orbit coupling": ["0.03: filled", "0.18: filled", "0.22: filled", "0.40: filled", "0.82: empty", "0.96: empty", "1.08: empty", "1.11: empty", "1.18: empty"]}, "nearest_atoms": ["Au 0.00 0.00 0.66", "S 1.75 -1.01 1.91", "S -2.04 -0.80 1.61", "S -0.33 2.16 1.61", "S 1.45 -0.84 -1.41", "S -0.27 2.13 -1.57", "S -1.98 -0.83 -1.57", "W 1.42 -2.60 0.15", "W 2.96 0.07 0.15", "W 1.26 2.95 0.02", "W -1.93 -2.57 0.02", "W -1.88 2.97 -0.05", "W -3.51 0.15 -0.05", "S 2.86 1.99 1.61", "S -0.30 -3.47 1.61"], "next_states_found": [{"higher_by_eV": {"HSE06": 0.12}, "net_spin_μB": 3, "structure": "One Au lies 0.27 Å along the normal and 0.42 Å sideways from a site of W, with 5 S at 2.38, 2.46 (×2) and 2.55 (×2) Å and 4 W at 2.88 (×2), 3.32 and 3.34 Å. From it, that site's other neighbours are 1 S at 3.13 Å."}, {"higher_by_eV": {"HSE06": 0.13}, "net_spin_μB": 1, "structure": "One Au lies 0.28 Å along the normal and 0.45 Å sideways from a site of W, with 5 S at 2.36, 2.43, 2.48, 2.54 and 2.57 Å and 4 W at 2.85, 2.88, 3.28 and 3.36 Å. From it, that site's other neighbours are 1 S at 3.15 Å. Its moments are opposed (a broken-symmetry state), so this isn't a true gap between multiplets."}]}, {"charge": -1, "method": "HSE06", "net_spin_μB": 0, "structure": "One Au lies 0.57 Å along the normal and 0.43 Å sideways from a site of W, with 4 S at 2.38, 2.40 (×2) and 2.61 Å and 4 W at 2.91 (×2) and 3.27 (×2) Å. From it, that site's other neighbours are 2 S at 3.09 Å.", "Bader_charges_e": ["Au +0.17"], "one_electron_levels_in_the_gap_eV": {"HSE06": ["0.36: filled, 79% on S, 15% on W, 6% on Au", "0.47: filled, 72% on S, 18% on Au, 10% on W", "0.91: filled, 59% on W, 36% on S, 5% on Au", "1.76: empty, 54% on W, 40% on S, 6% on Au", "2.01: empty, 45% on S, 44% on W, 11% on Au"], "r²SCAN+rVV10 with spin–orbit coupling": ["0.17 (×2): filled", "0.38 (×2): filled", "0.67 (×2): filled", "1.17 (×2): empty", "1.40 (×2): empty"]}, "charge_correction_eV": 0.8, "nearest_atoms": ["Au 0.00 0.00 0.64", "S 1.71 -0.98 1.97", "S -0.45 2.16 1.57", "S -2.10 -0.69 1.58", "S -0.39 2.15 -1.55", "S -2.05 -0.74 -1.55", "S 1.40 -0.81 -1.41", "W 1.34 -2.55 0.17", "W 2.87 0.11 0.17", "W 1.13 3.00 0.02", "W -2.03 -2.48 0.02", "W -2.03 3.00 -0.06", "W -3.62 0.26 -0.06", "S -0.40 -3.40 1.62", "S 2.74 2.05 1.62"], "next_states_found": [{"higher_by_eV": {"HSE06": 0.21}, "net_spin_μB": 4, "structure": "One Au lies 0.24 Å along the normal and 0.42 Å sideways from a site of W, with 5 S at 2.42 (×2), 2.50 (×2) and 2.62 Å and 4 W at 2.90 (×2) and 3.30 (×2) Å. From it, that site's other neighbours are 1 S at 3.10 Å."}, {"higher_by_eV": {"HSE06": 0.23}, "net_spin_μB": 2, "structure": "One Au lies 0.15 Å along the normal and 0.49 Å sideways from a site of W, with 5 S at 2.44 (×2), 2.45, 2.48 and 2.72 Å and 4 W at 2.82, 2.85, 3.29 and 3.35 Å. From it, that site's other neighbours are 1 S at 3.07 Å."}]}, {"charge": -2, "method": "HSE06", "net_spin_μB": 1, "structure": "One Au lies 0.74 Å along the normal and 0.42 Å sideways from a site of W, with 4 S at 2.36 (×3) and 2.68 Å and 4 W at 2.94 (×2) and 3.31 (×2) Å. From it, that site's other neighbours are 2 S at 3.17 Å.", "largest_moments_μB": ["W 0.20", "W 0.19", "W 0.11", "W 0.11", "S 0.10", "S 0.05", "S 0.05"], "Bader_charges_e": ["Au +0.19"], "one_electron_levels_in_the_gap_eV": {"HSE06": ["0.53 (×2): up, filled, 76% on S, 13% on W, 11% on Au", "1.00: up, filled, 57% on W, 37% on S, 6% on Au", "1.42: up, filled, 53% on W, 42% on S, 5% on Au", "2.12: up, empty, 46% on S, 42% on W, 12% on Au", "0.63: down, filled, 81% on S, 13% on W, 6% on Au", "0.69: down, filled, 72% on S, 18% on Au, 10% on W", "1.14: down, filled, 58% on W, 38% on S", "2.01: down, empty, 55% on W, 39% on S, 5% on Au", "2.25: down, empty, 46% on W, 44% on S, 10% on Au"], "r²SCAN+rVV10 with spin–orbit coupling": ["0.35: filled", "0.43: filled", "0.48: filled", "0.58: filled", "0.79: filled", "0.90: filled", "1.15: filled", "1.38: empty", "1.53: empty", "1.62: empty"]}, "charge_correction_eV": 3.19, "nearest_atoms": ["Au 0.00 0.00 -0.81", "S 1.74 -1.00 -2.03", "S -2.10 -0.70 -1.61", "S -0.44 2.17 -1.61", "S 1.35 -0.78 1.36", "S -0.37 2.11 1.52", "S -2.01 -0.73 1.52", "W 1.33 -2.55 -0.21", "W 2.88 0.13 -0.21", "W 1.16 3.01 -0.05", "W -2.03 -2.51 -0.05", "W -2.03 2.99 0.04", "W -3.61 0.26 0.04", "S -0.40 -3.41 -1.65", "S 2.76 2.06 -1.65"], "next_states_found": [{"higher_by_eV": {"HSE06": 0.11}, "net_spin_μB": 3, "structure": "One Au lies 0.19 Å along the normal and 0.51 Å sideways from a site of W, with 5 S at 2.42 (×2), 2.46 (×2) and 2.68 Å and 4 W at 2.82, 2.85, 3.27 and 3.41 Å. From it, that site's other neighbours are 1 S at 3.09 Å."}, {"higher_by_eV": {"HSE06": 0.12}, "net_spin_μB": 1, "structure": "One Au lies 0.56 Å sideways from a site of W, with 4 S at 2.44 Å and 4 W at 2.79 (×2), 3.32 and 3.36 Å. From it, that site's other neighbours are 2 S at 2.95 Å. Its moments are opposed (a broken-symmetry state), so this isn't a true gap between multiplets."}]}], "lowest_neutral_shapes_of_the_search": [{"method": "r²SCAN+rVV10, roughly, in the small cell", "above_the_lowest_eV": 0.0, "net_spin_μB": 1, "structure": "One Au lies 0.57 Å along the normal and 0.31 Å sideways from a site of W, with 4 S at 2.36, 2.39 (×2) and 2.72 Å and 6 W at 2.99, 3.01, 3.24, 3.28, 3.54 and 3.57 Å. From it, that site's other neighbours are 2 S at 3.01 and 3.07 Å."}, {"method": "r²SCAN+rVV10, roughly, in the small cell", "above_the_lowest_eV": 0.05, "net_spin_μB": 1, "structure": "One Au lies 0.56 Å sideways from a site of W, with 4 S at 2.36 Å and 4 W at 2.82 (×2) and 3.32 (×2) Å. From it, that site's other neighbours are 2 S at 2.90 and 3.01 Å."}, {"method": "r²SCAN+rVV10, roughly, in the small cell", "above_the_lowest_eV": 0.06, "net_spin_μB": 1, "structure": "One Au lies 0.28 Å along the normal and 0.46 Å sideways from a site of W, with 5 S at 2.35, 2.43, 2.48, 2.53 and 2.58 Å and 4 W at 2.84, 2.87, 3.28 and 3.36 Å. From it, that site's other neighbours are 1 S at 3.15 Å."}, {"method": "r²SCAN+rVV10, roughly, in the small cell", "above_the_lowest_eV": 0.42, "net_spin_μB": 5, "structure": "One Au lies on a site of W, with 6 S at 2.53 Å and 6 W at 3.24 (×5) and 3.25 Å."}], "run_times": ["r²SCAN+rVV10 single point in our DFT code (48 atoms): 13 s on 4 vCPUs (AMD EPYC).", "r²SCAN+rVV10 rough relaxations of the search, up to eight in turn, in our DFT code, 24 runs (48 atoms): 94 to 1,725 s each on 4 vCPUs (AMD EPYC, Intel Xeon).", "relaxations with a learned potential, and not DFT (48 atoms): 11 s on one shared H100.", "relaxations with the learned potential PET-MAD, and not DFT (48 atoms): 144 s on 16 vCPUs (AMD EPYC).", "r²SCAN+rVV10 single point in our DFT code, 6 runs (108 atoms): 21 to 117 s each on 16 vCPUs (AMD EPYC, Intel Xeon).", "r²SCAN+rVV10 relaxation in our DFT code, 22 runs (108 atoms): 33 to 219 s each on 16 vCPUs (AMD EPYC, Intel Xeon).", "HSE06 single point in our DFT code (108 atoms): 15 s on one H200.", "HSE06 relaxation in our DFT code, 23 runs (108 atoms): 10 to 25 s each on one H200.", "HSE06 search for a lower electronic state in our DFT code, 4 runs (108 atoms): 27 to 46 s each on one H200.", "r²SCAN+rVV10 search for a lower electronic state in our DFT code, 6 runs (108 atoms): 157 to 745 s each on 16 vCPUs (AMD EPYC, Intel Xeon).", "screened hybrid single point in our DFT code (108 atoms): 20 s on one H200.", "screened hybrid single point with a search for a lower electronic state in our DFT code, 4 runs (108 atoms): 30 to 72 s each on one H200.", "rev-vdW-DF2 single point in our DFT code (108 atoms): 19 s on 16 vCPUs (AMD EPYC).", "rev-vdW-DF2 relaxation with a search for a lower electronic state in our DFT code, 4 runs (108 atoms): 94 to 196 s each on 16 vCPUs (AMD EPYC, Intel Xeon).", "r²SCAN+rVV10 spin–orbit single point in our DFT code (108 atoms): 9 s on one H200.", "r²SCAN+rVV10 spin–orbit single point with a search for a lower electronic state in our DFT code, 4 runs (108 atoms): 18 to 26 s each on one H200."]}